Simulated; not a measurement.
{"material": "amorphous Si₇₅Ba₂₅ oxide", "family": "silicate glasses and oxynitrides", "design": {"base": "Si", "second": "Ba", "second_percent": 25, "third": null, "third_percent": 0, "fourth": null, "fourth_percent": 0, "nitrogen": 0}, "nominal_atomic_percent": {"Ba": 9.09, "O": 63.64, "Si": 27.27}, "method": "One cell of this glass, which learned potentials quenched from the melt and DFT then relaxed. One cell's values scatter about the glass's. Springs kept the hot anions from pairing. So fast a quench leaves more disorder than a real glass has, and the composition may really crystallise or unmix. VASP then calculated the cells in r²SCAN+rVV10 at one k-point, without spin. A cell counts as relaxed if no force is over 0.15 eV/Å. A learned potential proposes how the ions follow a strain or a field, and directions in which it slides are pinned. That can leave one cell's modulus a fifth too high. The moduli are Voigt's averages, an upper bound. Neighbours are counted within 1.32 times the cation's usual distance to its three nearest anions, and their means are over the cations. The mean bond length averages each kind of bond's median. The formation energy is from the elements' crystals and molecules, whose runs had their own cutoff and k-meshes, with no correction. The electrons' responses are plain r²SCAN's. The spectrum is of independent electrons on a finer mesh, with the empty bands raised by HSE06's shift. Tauc's line is fitted where α is 30,000 to 200,000 per cm, and no gap is given where it ends well below the cells' lowest transitions. The index is at 633 nm, from ε∞ in a finite field, with that spectrum's dispersion.", "check_against_measurements": {"summary": "Against measurements on dense films and bulk glasses of oxides and oxynitrides, this method's mean error, and its root-mean-square error in a change, were: density 1% low and 5% (45 cases); Young's modulus 18% low and 21% (29 cases); index 1% high and 3% (34 cases); dielectric constant κ 3% low and 37% (76 cases); Tauc gap 13% low and 23% (31 cases, and 1 with no value). Over amorphous materials of all sorts, they were 1% high and 2% for 50 bond lengths, and 1% high and 13% for 53 coordination numbers. No formation energy or thermal conductivity was compared.", "properties": {"density": {"bar": "met", "least_change_taken_as_resolved": "12%"}, "Young's modulus": {"bar": "missed, with an error in a change of 21% (23% among films), against a bar of 11% and 64% for predicting no change", "least_change_taken_as_resolved": "26%"}, "refractive index": {"bar": "missed, with an error in a change of 4.1% among films, against a bar of 3.5% and 19% for predicting no change", "least_change_taken_as_resolved": "7%"}, "dielectric constant κ": {"bar": "missed, with an error in a change of 37% (45% among films), against a bar of 15% and 90% for predicting no change", "least_change_taken_as_resolved": "57%"}, "Tauc gap": {"bar": "missed, with an error in a change of 23%, against a bar of 9% and 39% for predicting no change", "least_change_taken_as_resolved": "26%"}, "mean bond length": {"bar": "missed, with an error in a change of 2.7% among films, against a bar of 2% and 22% for predicting no change", "least_change_taken_as_resolved": "4%"}, "mean coordination number": {"bar": "missed, with an error in a change of 13% (15% among films), against a bar of 10% and 69% for predicting no change", "least_change_taken_as_resolved": "17%"}}}, "atoms_in_the_cell": {"Ba": 9, "O": 63, "Si": 27}, "density_g_per_cm3": 3.286, "youngs_modulus_gpa": 63.43, "mean_coordination": 5.028, "mean_bond_length_angstrom": 2.121, "formation_energy_ev_per_atom": -3.076, "static_dielectric_constant": 6.964, "refractive_index": 1.578, "tauc_gap_ev": 6.398, "bulk_modulus_gpa": 42.277, "shear_modulus_gpa": 25.373, "electronic_dielectric_constant": 2.455, "hse06_gap_between_levels_at_gamma_ev": 5.872, "failures": [], "structure_from_the_learned_potential": {"cubic_cell_side_angstrom": 11.565, "positions_angstrom": {"Ba": [[8.091, 6.387, 5.698], [10.173, 0.135, 10.8], [9.426, 6.938, 0.761], [8.793, 0.546, 4.25], [2.394, 0.419, 10.213], [1.011, 4.795, 10.036], [3.773, 6.866, 7.35], [5.192, 2.148, 7.614], [4.373, 1.082, 3.452]], "O": [[7.683, 2.268, 0.114], [3.052, 2.757, 10.992], [0.428, 10.521, 9.221], [2.884, 1.282, 7.842], [8.918, 11.407, 8.365], [6.28, 9.264, 9.739], [5.194, 1.655, 0.798], [11.111, 5.16, 5.196], [9.714, 6.684, 3.537], [2.618, 6.967, 9.755], [6.455, 7.638, 3.755], [1.575, 1.427, 2.705], [9.307, 8.815, 8.909], [8.148, 9.552, 6.641], [3.765, 9.278, 9.109], [6.11, 7.891, 6.506], [7.568, 1.22, 6.486], [4.704, 6.361, 2.368], [4.714, 4.287, 0.788], [7.017, 1.339, 2.642], [0.45, 3.659, 7.335], [11.515, 0.394, 4.051], [3.509, 4.158, 3.11], [0.841, 6.164, 3.164], [5.084, 9.659, 2.709], [5.835, 5.273, 8.274], [0.911, 10.539, 1.625], [9.751, 2.28, 7.543], [2.518, 4.497, 5.548], [10.29, 7.022, 7.261], [2.294, 1.177, 5.282], [7.213, 11.316, 0.547], [1.182, 5.916, 6.898], [8.195, 6.435, 8.397], [6.707, 6.732, 10.494], [0.573, 3.036, 4.8], [4.912, 0.092, 9.607], [4.524, 8.033, 11.281], [10.69, 10.022, 6.962], [4.703, 2.991, 5.19], [0.603, 7.803, 1.136], [2.711, 8.671, 2.219], [10.614, 0.821, 1.627], [6.917, 8.622, 0.657], [10.395, 6.562, 9.948], [11.469, 5.347, 0.757], [0.987, 8.345, 7.633], [0.086, 7.661, 5.164], [0.046, 2.172, 9.484], [7.664, 1.98, 9.059], [6.388, 10.066, 4.931], [0.352, 1.081, 6.992], [5.642, 10.353, 7.453], [7.768, 4.451, 10.058], [4.874, 5.623, 4.876], [3.051, 10.618, 4.044], [2.467, 5.72, 1.148], [7.738, 9.839, 2.737], [1.8, 10.591, 6.876], [5.607, 3.032, 10.228], [9.323, 9.635, 0.592], [3.92, 8.012, 4.38], [2.241, 9.292, 11.276]], "Si": [[3.198, 8.303, 10.348], [0.264, 7.226, 6.72], [3.586, 9.321, 3.403], [9.279, 9.94, 7.734], [7.856, 9.905, 1.068], [4.534, 2.917, 11.469], [0.858, 4.391, 5.903], [1.914, 0.641, 6.784], [11.151, 6.438, 4.167], [0.951, 6.208, 1.556], [1.077, 1.618, 4.304], [6.428, 9.282, 3.511], [7.23, 2.953, 10.277], [3.881, 4.242, 4.715], [3.81, 5.122, 1.822], [0.59, 9.938, 7.758], [4.973, 6.895, 3.859], [6.511, 9.418, 6.455], [5.146, 10.226, 9.021], [8.466, 1.334, 7.775], [1.571, 9.109, 1.19], [6.795, 1.256, 1.081], [0.326, 0.328, 2.387], [6.08, 8.163, 10.915], [9.617, 7.194, 8.752], [11.349, 2.286, 7.92], [7.001, 5.69, 9.25]]}}, "structure_relaxed_by_dft": {"cubic_cell_side_angstrom": 11.491, "positions_angstrom": {"Ba": [[7.955, 6.143, 5.718], [10.108, 0.037, 10.745], [9.266, 6.717, 0.769], [8.774, 0.462, 4.258], [2.354, 0.422, 10.177], [1.001, 4.751, 9.961], [3.748, 6.85, 7.268], [5.175, 2.194, 7.618], [4.403, 1.047, 3.455]], "O": [[7.692, 2.284, 0.166], [3.065, 2.745, 10.905], [0.433, 10.469, 9.107], [2.844, 1.364, 7.823], [8.958, 11.415, 8.261], [6.22, 9.212, 9.693], [5.203, 1.617, 0.793], [10.986, 5.119, 5.217], [9.578, 6.56, 3.499], [2.613, 6.894, 9.653], [6.409, 7.598, 3.745], [1.511, 1.422, 2.635], [9.295, 8.849, 8.838], [8.107, 9.587, 6.568], [3.704, 9.254, 9.054], [6.099, 7.853, 6.49], [7.496, 1.29, 6.448], [4.653, 6.328, 2.348], [4.724, 4.244, 0.818], [7.004, 1.294, 2.659], [0.506, 3.65, 7.316], [11.471, 0.372, 4.076], [3.482, 4.114, 3.115], [0.798, 6.025, 3.161], [5.019, 9.6, 2.684], [5.903, 5.154, 8.136], [0.832, 10.43, 1.608], [9.697, 2.376, 7.433], [2.553, 4.434, 5.568], [10.228, 7.017, 7.209], [2.327, 1.237, 5.225], [7.244, 11.228, 0.528], [1.194, 5.909, 6.798], [8.142, 6.494, 8.392], [6.532, 6.653, 10.417], [0.588, 3.059, 4.741], [4.873, 0.13, 9.58], [4.43, 8.036, 11.246], [10.667, 9.979, 6.825], [4.776, 2.972, 5.155], [0.527, 7.668, 1.15], [2.654, 8.58, 2.179], [10.416, 0.726, 1.71], [6.846, 8.537, 0.676], [10.373, 6.586, 9.903], [11.345, 5.189, 0.764], [1.034, 8.318, 7.508], [0.05, 7.623, 5.064], [0.015, 2.126, 9.428], [7.682, 1.997, 9.036], [6.303, 10.037, 4.901], [0.348, 1.097, 6.904], [5.594, 10.319, 7.412], [7.801, 4.472, 10.03], [4.863, 5.595, 4.859], [2.946, 10.558, 3.976], [2.422, 5.63, 1.129], [7.692, 9.777, 2.73], [1.864, 10.575, 6.802], [5.633, 3.055, 10.188], [9.286, 9.448, 0.584], [3.863, 7.967, 4.36], [2.109, 9.186, 11.174]], "Si": [[3.129, 8.251, 10.267], [0.257, 7.21, 6.624], [3.509, 9.258, 3.361], [9.272, 9.938, 7.634], [7.833, 9.793, 1.065], [4.545, 2.888, 11.406], [0.872, 4.383, 5.873], [1.931, 0.701, 6.726], [11.019, 6.353, 4.134], [0.893, 6.073, 1.551], [1.082, 1.633, 4.253], [6.37, 9.234, 3.49], [7.254, 2.969, 10.251], [3.897, 4.2, 4.707], [3.775, 5.07, 1.816], [0.633, 9.905, 7.641], [4.932, 6.86, 3.836], [6.477, 9.386, 6.419], [5.097, 10.189, 8.978], [8.438, 1.4, 7.709], [1.477, 8.988, 1.175], [6.806, 1.229, 1.091], [0.27, 0.287, 2.399], [5.987, 8.109, 10.864], [9.587, 7.222, 8.709], [11.28, 2.289, 7.86], [6.977, 5.659, 9.187]]}}, "run_times": ["melt and quench on the learned potential PET-MAD-S 1.6 (with VASP's single points, to correct its pressure), 6 runs (99 atoms): 4,988 to 10,899 s each on 4 vCPUs (AMD EPYC, Intel Xeon).", "r²SCAN+rVV10 relaxation in VASP, 6 runs (99 atoms): 509 to 932 s each on 16 vCPUs (AMD EPYC, Intel Xeon).", "r²SCAN response to a field in VASP, 4 runs (99 atoms): 1,117 to 1,963 s each on 16 vCPUs (AMD EPYC, Intel Xeon).", "r²SCAN response to a field in VASP (again, by damped steps, as the Born charges had missed their sum rule), 2 runs (99 atoms): 1,902 to 3,564 s each on 16 vCPUs (AMD EPYC).", "r²SCAN+rVV10 force constants in VASP, 4 runs (99 atoms): 403 to 579 s each on 16 vCPUs (AMD EPYC, Intel Xeon).", "r²SCAN+rVV10 elastic constants in VASP, 6 runs (99 atoms): 728 to 1,362 s each on 16 vCPUs (AMD EPYC, Intel Xeon).", "HSE06 levels in VASP, 4 runs (99 atoms): 156 to 357 s each on 16 vCPUs (AMD EPYC, Intel Xeon).", "r²SCAN optical spectrum in VASP, 4 runs (99 atoms): 549 to 1,049 s each on 16 vCPUs (AMD EPYC, Intel Xeon)."]}